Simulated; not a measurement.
{"what": "the Hf 4f and O 1s XPS lines at a defect", "defect": "a vacancy of O", "place": "1.5 Å into the monoclinic HfO₂ from interface 1, monoclinic HfO₂(001) under amorphous SiO₂", "stack": "monoclinic HfO₂(001) on amorphous SiO₂", "series": ["XPS lines: the O vacancy in a stack of monoclinic HfO₂(001) on amorphous SiO₂, by its depth at interface 1, monoclinic HfO₂(001) under amorphous SiO₂"], "model": "The clean cell has 267 atoms and is 11.5 × 11.6 Å in the plane. It repeats 13 Å of monoclinic HfO₂ and 14 Å of amorphous SiO₂, with no vacuum. The periodic stack has 13 Å of monoclinic HfO₂(001), at its own lattice, and 14 Å of amorphous SiO₂, with two abrupt interfaces and no hydrogen. The glass was melted and quenched between the crystal's faces, with springs to keep the crystal whole, on the learned potential NEP89, and then annealed on the learned potential PET-MAD, while a restraint kept the layers from polarising along the normal. This one was chosen from 8 that r²SCAN relaxed, by their energies, gaps, built-in fields and odd coordinations. r²SCAN aged it by keeping whichever of 377 local disturbances lowered it, and relaxed its atoms and its period. It is one model of many possible local structures.", "method": "XPS binding energies by ΔSCF in VASP 6.6.1, with plane waves to 420 eV and PAW potentials, in the screened hybrid HSE06, the meta-GGA r²SCAN and the GGA PBEsol, each self-consistent. A binding energy is the total energy with one core electron taken from one atom, less the ground state's, with the atoms held. The valence electrons relax about the hole. The hole is spherical and has no spin, and the other core electrons are frozen, so there are no multiplets, spin–orbit splittings, satellites or widths. The structures were relaxed beforehand in our DFT code's HSE06. The runs have the one k-point (¼, ¼, ¼). The electron leaves the cell, and the hole's periodic images are removed by this study's own solution of Komsa and Pasquarello's model, with the layers' calculated optical permittivities. That leaves a lone hole at its nearest interface, with the thick layer on each side going on for ever, and with any layer of under 8.5 Å between them as it is. No layer has free carriers. The defect has the lowest form that a search found near its site, from starts that were built by rule or proposed by learned potentials. It's named as it was built, and its bonds show what it became. Only a few of the added and near atoms have a hole. Most near ones were picked for a bond to an added atom or for the largest change of their potential in our DFT code, so they aren't typical. Each charge has the spin that a search for lower electronic states found in our DFT code, and keeps it with the hole. Of the charges that stayed at the defect, those given are up to three that HSE06 has lowest as the Fermi level crosses the gap of monoclinic HfO₂, with the one at its top, and the neutral one of a bare O vacancy. None under −4 was tried, and those over +4 only for some impurities and added protons. The defect's own images are removed by that model too, with static permittivities, and its cell is lined up with the clean stack at the far atoms. The PAW files are Hf_sv_GW, O and Si_GW. VASP's warning from BRMIX comes once, as a charged cell's run starts from neutral atoms' densities, and is harmless there. Where mixing didn't settle, a run went on by direct minimisation, and any error from FEXCP is that first try's.", "known_errors": "Against measurements, this study's HSE06 values (r²SCAN's at metals) were off on average by 0.32 eV (28.4%) in 55 shifts of atoms at interfaces or defects (with the right sign in 50 of the 51 of 0.3 eV or more), 0.33 eV (12.1%) in 16 shifts between layers (with the right sign in 16 of the 16 of 0.3 eV or more) and 0.42 eV (42% of a typical shift of 1 eV) in 38 lines counted from another element's or from a metal's Fermi level. Our marks are 25% with nine right signs in ten for each of the first two groups, and 0.5 eV for the third. By those, the first misses. Without GeO₂'s values, whose miss led us to change Ge's PAW file, the first group was 0.29 eV (26.6%) off, and the first misses. 49 more measured values have no calculated one. A measured peak's assignment to a bonding is itself often inferred, and some were measured on another shell, as Ga's and Ge's 3d. Of the shifts in the first two groups, O's 12 were 0.50 eV (32.1%) off. As a test of the frozen core, HSE06's shifts between gas molecules were set against all-electron ΔSCF in PySCF: Hf 4f was, on average over 3 shifts, 0.29 eV (21%) too large; O 1s was, on average over 15 shifts, 0.02 eV (1%) off. In r²SCAN, a cell of twice the area moved six shifts in three clean stacks by up to 0.04 eV (4% of a shift of 1 eV), and a 4 × 4 mesh of k-points by up to 0.01. A shift between two layers includes this model's interface dipole. Its error can only be judged from the band offsets, which have the functional's own error too. In our DFT code's HSE06 its barrier for holes from monoclinic HfO₂ into amorphous SiO₂, as a mean over its interfaces, is 0.44 eV (43%) under the median of 2 laboratories' measurements. Over this study's defects the size checks average 0.02, 0.03 and 0.07 eV at charges 0, ±1 and ±2 (about 9, 3 and 6% of the initial-state changes), though far-reaching forms have none. At ±3 and ±4, where few have one, the correction for the defect's images averages 0.4 eV (25%). No higher charge has one, so those are the least sure. ", "notes": ["An unpaired electron splits the lines of the atoms that it lies on, and the values are of the mean."], "conventions": "A shift is positive where the binding energy is higher, and counts from a layer's mean line in the clean stack: Hf 4f and O 1s from that of the monoclinic HfO₂. A mean line is that of the layer's regular inner atoms, with their mean initial state and the mean screening of up to three of them. A shift's initial-state part is that of the core's Kohn–Sham level in the ground state, and its final-state part is the rest, which comes from how the hole is screened. Each binding energy is calculated as a difference from the same line in a gas, and put on an absolute scale by the measured O 1s at 539.9 eV in H₂O (as given in Huang, J. Chem. Theory Comput., 20, 7990, 2024). A shift uses no measured value. The valence edge of monoclinic HfO₂ is its bulk's, at the layer's middle in the clean stack, in each functional's own bands, and a crystal's includes spin–orbit coupling. Its distance from this cell's last filled level is our DFT code's, with r²SCAN's for PBEsol. A measurement from the Fermi level is higher by that level's height over the edge. An IAO charge is an atom's charge in our DFT code's intrinsic atomic orbitals, in HSE06, without the hole. Atoms keep their numbers in the clean stack. A depth counts from the plane that divides two layers, which an interface's own atoms can lie on either side of. Interface 1 is monoclinic HfO₂(001) under amorphous SiO₂. Interface 2 is monoclinic HfO₂(001) over amorphous SiO₂. Added atoms follow the last. A change is an atom's binding energy with the defect, less its own in the clean stack. Places in Å count from the defect's centre, with z across the layers. A size check is what a cell of twice the area, relaxed again, would add to a line's initial-state part, going by the potential at that atom in our DFT code's HSE06. The values don't include it.", "mean_lines_of_the_clean_stack": [{"line": "Hf 4f", "layer": "monoclinic HfO₂", "inner_atoms": 30, "of_which_a_hole_counts_in_the_mean": 3, "shift_eV": "the zero", "Hf 4f binding energy from the valence edge of monoclinic HfO₂, less that of gaseous HfF₄ from the vacuum, eV": {"HSE06": -11.63, "r²SCAN": -10.85, "PBEsol": -10.58}, "standard_deviation_of_their_initial_state_shifts_in_PBEsol_eV": 0.09, "slope_of_the_layer's_initial_state_shifts_along_z_in_PBEsol_eV_per_nm": 0.04, "part of the line that is screening by the other layers, in the continuum model, eV": 0.05}, {"line": "O 1s", "layer": "monoclinic HfO₂", "inner_atoms": 50, "of_which_a_hole_counts_in_the_mean": 3, "shift_eV": "the zero", "O 1s binding energy from the valence edge of monoclinic HfO₂, eV": {"HSE06": 527.41, "r²SCAN": 528.12, "PBEsol": 528.53}, "standard_deviation_of_their_initial_state_shifts_in_PBEsol_eV": 0.21, "slope_of_the_layer's_initial_state_shifts_along_z_in_PBEsol_eV_per_nm": 0.04, "part of the line that is screening by the other layers, in the continuum model, eV": 0.05}, {"line": "O 1s", "layer": "amorphous SiO₂", "inner_atoms": 38, "of_which_a_hole_counts_in_the_mean": 3, "shift_eV": {"HSE06": 1.82, "r²SCAN": 1.88, "PBEsol": 1.8}, "O 1s binding energy from the valence edge of monoclinic HfO₂, eV": {"HSE06": 529.23, "r²SCAN": 530.0, "PBEsol": 530.33}, "standard_deviation_of_their_initial_state_shifts_in_PBEsol_eV": 0.17, "slope_of_the_layer's_initial_state_shifts_along_z_in_PBEsol_eV_per_nm": 0.07, "part of the line that is screening by the other layers, in the continuum model, eV": -0.1}], "the_same_atoms_in_the_clean_stack": [{"atom": "Hf43", "place": "1.4 Å into the monoclinic HfO₂ from interface 1", "bonds_angstrom": {"O129": 2.018, "O93": 2.079, "O111": 2.145, "O108": 2.215, "O133": 2.241, "O253": 2.259, "O141": 2.355}, "iao_charge": 1.63, "Hf 4f shift, eV": {"HSE06": 0.77, "r²SCAN": 0.73, "PBEsol": 0.69}, "parts_of_PBEsol's_shift_eV": {"initial_state": 0.63, "final_state": 0.06}}, {"atom": "O105", "place": "2.6 Å into the monoclinic HfO₂ from interface 1", "bonds_angstrom": {"Hf37": 2.102, "Hf41": 2.133, "Hf31": 2.16, "Hf47": 2.646}, "iao_charge": -0.79, "O 1s shift, eV": {"HSE06": 0.25, "r²SCAN": 0.25, "PBEsol": 0.24}, "parts_of_PBEsol's_shift_eV": {"initial_state": 0.25, "final_state": -0.01}}], "with_the_defect": [{"charge": "+2", "net_spin_moment_mu_B": 0, "place": "1.5 Å into the monoclinic HfO₂ from interface 1", "atoms_with_a_hole": [{"atom": "Hf43", "which": "2.3 Å from the defect's centre", "place": "1.4 Å into the monoclinic HfO₂ from interface 1", "bonds_angstrom": {"O111": 1.945, "O93": 2.041, "O133": 2.143, "O108": 2.147, "O141": 2.261, "O253": 2.266}, "iao_charge": 1.62, "Hf 4f shift, eV": {"HSE06": 1.68, "r²SCAN": 1.59, "PBEsol": 1.49}, "parts_of_PBEsol's_shift_eV": {"initial_state": 1.46, "final_state": 0.03}, "change_eV": {"HSE06": 0.91, "r²SCAN": 0.86, "PBEsol": 0.8}, "parts_of_PBEsol's_change_eV": {"initial_state": 0.83, "final_state": -0.03}, "size_check_eV": -0.01}, {"atom": "O105", "which": "1.9 Å from the defect's centre", "place": "2.2 Å into the monoclinic HfO₂ from interface 1", "bonds_angstrom": {"Hf37": 2.068, "Hf41": 2.211, "Hf47": 2.227, "Hf31": 2.79}, "iao_charge": -0.82, "O 1s shift, eV": {"HSE06": 1.27, "r²SCAN": 1.24, "PBEsol": 1.14}, "parts_of_PBEsol's_shift_eV": {"initial_state": 1.25, "final_state": -0.11}, "change_eV": {"HSE06": 1.02, "r²SCAN": 0.99, "PBEsol": 0.9}, "parts_of_PBEsol's_change_eV": {"initial_state": 1.0, "final_state": -0.1}, "size_check_eV": 0.01}], "near_atoms_angstrom": {"O105": [1.7, -0.58, -0.75], "Hf43": [-2.3, -0.22, 0.13], "Hf47": [1.94, 0.9, 0.9], "O93": [-1.57, -1.14, -1.53], "Hf37": [0.33, -0.99, -2.24], "O241": [0.6, 2.34, 0.61], "O89": [-0.07, 0.89, -2.82], "O108": [-2.3, 1.55, -1.09], "O253": [-1.74, -2.24, 0.98], "O116": [0.55, -2.87, -1.03], "O245": [1.41, 0.86, 2.84], "O265": [2.63, -1.15, 1.61], "Hf41": [2.4, -2.5, 0.11], "O141": [-2.77, 1.51, 1.51], "O145": [0.86, -3.07, 1.52], "O117": [3.07, 1.74, -0.76], "Hf33": [-1.04, 2.67, -2.6]}, "PBEsol's initial-state changes of the near atoms' lines, with no hole, eV": {"O105 1s": 1.0, "Hf43 4f": 0.83, "Hf47 4f": 0.55, "O93 1s": 0.77, "Hf37 4f": 0.41, "O241 1s": 0.63, "O89 1s": 0.48, "O108 1s": 0.55, "O253 1s": 0.53, "O116 1s": 0.4, "O245 1s": 0.47, "O265 1s": 0.7, "Hf41 4f": 0.64, "O141 1s": 0.65, "O145 1s": 0.64, "O117 1s": 0.59, "Hf33 4f": 0.42}}, {"charge": "+1", "net_spin_moment_mu_B": 1, "hirshfeld_spins_in_dft's_HSE06": {"Hf37": 0.15, "Hf43": 0.35, "Hf47": 0.24}, "place": "1.5 Å into the monoclinic HfO₂ from interface 1", "atoms_with_a_hole": [{"atom": "Hf43", "which": "2.2 Å from the defect's centre", "place": "1.4 Å into the monoclinic HfO₂ from interface 1", "bonds_angstrom": {"O111": 2.036, "O93": 2.079, "O108": 2.178, "O133": 2.183, "O253": 2.255, "O141": 2.289}, "iao_charge": 1.46, "Hf 4f shift, eV": {"HSE06": 0.75, "r²SCAN": 0.76, "PBEsol": 0.83}, "parts_of_PBEsol's_shift_eV": {"initial_state": 1.17, "final_state": -0.34}, "change_eV": {"HSE06": -0.01, "r²SCAN": 0.03, "PBEsol": 0.14}, "parts_of_PBEsol's_change_eV": {"initial_state": 0.55, "final_state": -0.41}, "size_check_eV": -0.01}, {"atom": "O105", "which": "2.4 Å from the defect's centre", "place": "2.5 Å into the monoclinic HfO₂ from interface 1", "bonds_angstrom": {"Hf37": 2.103, "Hf41": 2.197, "Hf31": 2.279, "Hf47": 2.446}, "iao_charge": -0.81, "O 1s shift, eV": {"HSE06": 0.78, "r²SCAN": 0.76, "PBEsol": 0.7}, "parts_of_PBEsol's_shift_eV": {"initial_state": 0.85, "final_state": -0.15}, "change_eV": {"HSE06": 0.52, "r²SCAN": 0.51, "PBEsol": 0.46}, "parts_of_PBEsol's_change_eV": {"initial_state": 0.6, "final_state": -0.14}, "size_check_eV": 0.01}], "near_atoms_angstrom": {"Hf43": [-2.15, -0.2, 0.13], "Hf47": [1.83, 0.91, 0.87], "O105": [2.07, -0.63, -1.01], "Hf37": [0.36, -0.97, -2.19], "O93": [-1.6, -1.19, -1.61], "O241": [0.66, 2.47, 0.69], "O89": [-0.05, 0.91, -2.81], "O253": [-1.72, -2.25, 0.98], "O108": [-2.29, 1.59, -1.1], "O116": [0.59, -2.82, -1.0], "O265": [2.61, -1.15, 1.57], "O245": [1.41, 0.87, 2.83], "O141": [-2.73, 1.55, 1.49], "Hf41": [2.46, -2.49, 0.08], "O145": [0.89, -3.05, 1.51], "O117": [3.02, 1.81, -0.76], "Hf33": [-1.04, 2.68, -2.58]}, "PBEsol's initial-state changes of the near atoms' lines, with no hole, eV": {"Hf43 4f": 0.55, "Hf47 4f": 0.38, "O105 1s": 0.6, "Hf37 4f": 0.16, "O93 1s": 0.37, "O241 1s": 0.37, "O89 1s": 0.26, "O253 1s": 0.32, "O108 1s": 0.3, "O116 1s": 0.27, "O265 1s": 0.42, "O245 1s": 0.27, "O141 1s": 0.38, "Hf41 4f": 0.36, "O145 1s": 0.33, "O117 1s": 0.3, "Hf33 4f": 0.23}}, {"charge": "0", "net_spin_moment_mu_B": 0, "place": "1.5 Å into the monoclinic HfO₂ from interface 1", "atoms_with_a_hole": [{"atom": "Hf43", "which": "2.0 Å from the defect's centre", "place": "1.4 Å into the monoclinic HfO₂ from interface 1", "bonds_angstrom": {"O93": 2.074, "O111": 2.127, "O108": 2.195, "O133": 2.239, "O253": 2.259, "O141": 2.325}, "iao_charge": 1.37, "Hf 4f shift, eV": {"HSE06": 0.22, "r²SCAN": 0.21, "PBEsol": 0.33}, "parts_of_PBEsol's_shift_eV": {"initial_state": 0.77, "final_state": -0.44}, "change_eV": {"HSE06": -0.55, "r²SCAN": -0.51, "PBEsol": -0.36}, "parts_of_PBEsol's_change_eV": {"initial_state": 0.14, "final_state": -0.5}, "size_check_eV": 0.01}, {"atom": "O105", "which": "2.5 Å from the defect's centre", "place": "2.6 Å into the monoclinic HfO₂ from interface 1", "bonds_angstrom": {"Hf37": 2.111, "Hf41": 2.157, "Hf31": 2.184, "Hf47": 2.517}, "iao_charge": -0.79, "O 1s shift, eV": {"HSE06": 0.29, "r²SCAN": 0.29, "PBEsol": 0.28}, "parts_of_PBEsol's_shift_eV": {"initial_state": 0.42, "final_state": -0.14}, "change_eV": {"HSE06": 0.04, "r²SCAN": 0.04, "PBEsol": 0.04}, "parts_of_PBEsol's_change_eV": {"initial_state": 0.16, "final_state": -0.12}, "size_check_eV": 0.0}], "near_atoms_angstrom": {"Hf43": [-2.03, -0.18, 0.12], "Hf47": [1.69, 0.89, 0.83], "Hf37": [0.37, -0.91, -2.08], "O105": [2.21, -0.68, -1.07], "O93": [-1.62, -1.21, -1.64], "O241": [0.7, 2.55, 0.75], "O89": [-0.04, 0.92, -2.83], "O253": [-1.71, -2.25, 0.97], "O108": [-2.29, 1.61, -1.12], "O116": [0.62, -2.83, -0.99], "O245": [1.36, 0.83, 2.81], "O265": [2.63, -1.21, 1.6], "O141": [-2.71, 1.57, 1.48], "Hf41": [2.48, -2.49, 0.08], "O145": [0.89, -3.06, 1.53], "O117": [2.98, 1.82, -0.8], "Hf33": [-1.04, 2.68, -2.57]}, "PBEsol's initial-state changes of the near atoms' lines, with no hole, eV": {"Hf43 4f": 0.14, "Hf47 4f": -0.04, "Hf37 4f": -0.26, "O105 1s": 0.16, "O93 1s": 0.06, "O241 1s": 0.11, "O89 1s": 0.04, "O253 1s": 0.04, "O108 1s": 0.05, "O116 1s": 0.01, "O245 1s": 0.03, "O265 1s": -0.03, "O141 1s": 0.06, "Hf41 4f": 0.01, "O145 1s": 0.01, "O117 1s": 0.01, "Hf33 4f": 0.01}}, {"charge": "−1", "net_spin_moment_mu_B": 1, "hirshfeld_spins_in_dft's_HSE06": {"Hf43": 0.66}, "place": "1.5 Å into the monoclinic HfO₂ from interface 1", "atoms_with_a_hole": [{"atom": "Hf43", "which": "1.9 Å from the defect's centre", "place": "1.4 Å into the monoclinic HfO₂ from interface 1", "bonds_angstrom": {"O93": 2.103, "O253": 2.255, "O133": 2.278, "O111": 2.305, "O108": 2.307, "O141": 2.519, "Hf47": 3.811}, "iao_charge": 1.05, "Hf 4f shift, eV": {"HSE06": -1.48, "r²SCAN": -1.38, "PBEsol": -0.99}, "parts_of_PBEsol's_shift_eV": {"initial_state": -0.25, "final_state": -0.74}, "change_eV": {"HSE06": -2.25, "r²SCAN": -2.11, "PBEsol": -1.68}, "parts_of_PBEsol's_change_eV": {"initial_state": -0.87, "final_state": -0.81}, "size_check_eV": 0.01}, {"atom": "O105", "which": "2.6 Å from the defect's centre", "place": "2.6 Å into the monoclinic HfO₂ from interface 1", "bonds_angstrom": {"Hf41": 2.118, "Hf37": 2.123, "Hf31": 2.153, "Hf47": 2.628}, "iao_charge": -0.79, "O 1s shift, eV": {"HSE06": -0.08, "r²SCAN": -0.07, "PBEsol": -0.06}, "parts_of_PBEsol's_shift_eV": {"initial_state": 0.11, "final_state": -0.17}, "change_eV": {"HSE06": -0.33, "r²SCAN": -0.32, "PBEsol": -0.3}, "parts_of_PBEsol's_change_eV": {"initial_state": -0.15, "final_state": -0.15}, "size_check_eV": 0.01}], "near_atoms_angstrom": {"Hf43": [-1.91, -0.22, 0.13], "Hf47": [1.65, 0.93, 0.87], "Hf37": [0.36, -0.91, -2.07], "O105": [2.24, -0.71, -1.11], "O93": [-1.62, -1.2, -1.7], "O241": [0.84, 2.67, 0.86], "O89": [-0.03, 0.93, -2.84], "O253": [-1.67, -2.27, 1.02], "O108": [-2.31, 1.67, -1.14], "O116": [0.63, -2.84, -1.0], "O245": [1.36, 0.81, 2.85], "O265": [2.64, -1.2, 1.6], "Hf41": [2.5, -2.46, 0.06], "O145": [0.91, -3.05, 1.52], "O117": [2.97, 1.82, -0.81], "O141": [-2.76, 1.68, 1.57], "Hf33": [-1.05, 2.69, -2.55]}, "PBEsol's initial-state changes of the near atoms' lines, with no hole, eV": {"Hf43 4f": -0.87, "Hf47 4f": -0.29, "Hf37 4f": -0.63, "O105 1s": -0.15, "O93 1s": -0.17, "O241 1s": -0.17, "O89 1s": -0.21, "O253 1s": -0.22, "O108 1s": -0.29, "O116 1s": -0.24, "O245 1s": -0.18, "O265 1s": -0.33, "Hf41 4f": -0.27, "O145 1s": -0.24, "O117 1s": -0.26, "O141 1s": -0.52, "Hf33 4f": -0.22}}], "agreement_of_the_functionals_on_the_changes": {"margin": 0.1, "all methods": {"on_each_atom's_sign": {"agree": 6, "disagree": 0, "too_close_to_tell": 2}, "on_each_pair's_order": {"agree": 25, "disagree": 0, "too_close_to_tell": 3}}, "r²SCAN against HSE06": {"on_each_atom's_sign": {"agree": 6, "disagree": 0, "too_close_to_tell": 2}, "on_each_pair's_order": {"agree": 27, "disagree": 0, "too_close_to_tell": 1}, "mean_difference": 0.0175, "mean_absolute_difference_as_percent_of_the_mean_size": 5.7, "mean_absolute_difference_in_changes_between_atoms_as_percent_of_their_mean_size": 5.6}, "PBEsol against HSE06": {"on_each_atom's_sign": {"agree": 6, "disagree": 0, "too_close_to_tell": 2}, "on_each_pair's_order": {"agree": 25, "disagree": 0, "too_close_to_tell": 3}, "mean_difference": 0.0813, "mean_absolute_difference_as_percent_of_the_mean_size": 21.8, "mean_absolute_difference_in_changes_between_atoms_as_percent_of_their_mean_size": 21.3}}, "median minutes for one hole on 32 CPUs, with each functional starting from the last one's orbitals": {"PBEsol": 8.6, "r²SCAN": 8.9, "HSE06": 42.3}, "run_times": ["single points of the ground state in VASP, in PBEsol, then r²SCAN, then HSE06, 5 runs (266 to 267 atoms): 4,212 to 12,684 s each on 32 vCPUs (AMD EPYC, Intel Xeon).", "single points with a core hole in VASP, in PBEsol, then r²SCAN, then HSE06, 19 runs (266 to 267 atoms): 2,452 to 8,715 s each on 32 vCPUs (AMD EPYC, Intel Xeon).", "single points with a core hole in VASP, in PBEsol, then r²SCAN, 4 runs (266 atoms): 1,294 to 3,941 s each on 32 vCPUs (AMD EPYC)."]}